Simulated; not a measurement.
{"formula": "NaPb2MnBr8", "space_group": "P2/m", "property": "orbital make-up of the electronic states", "method": {"name": "r²SCAN+U+rVV10 (U = 1.7 eV on Mn), with Löwdin's projections of the states", "program": "our DFT code", "known_error": "In our tests on eleven compounds of Cr to Ni, VASP's U, which acts on other orbitals than our DFT code's, gave the d states 1 to 9 points more of the valence edge, in one made the lowest empty state another band's, and moved the d states' centre up by up to 0.4 eV and the anion's p down by up to 0.6 in the five where those were compared, while another choice of orbitals often changes a share by 10 to 60% of itself."}, "notes": ["Our DFT code projects the states on free atoms' orbitals, made orthogonal by Löwdin's method, and our own script averages over energy, so counts and shares are approximate.", "A shell's centre is the mean energy of the middle 80% of its filled states, over all its element's atoms, and its marks are the means around their 10% and 90% points. Its count includes its share of the bonds, so a formally empty shell has one too.", "Energies are from the Fermi level, and states are counted down to −12 eV, or −17 for Pb 6s, Pb 6p and Br 4p. A shell may have gaps between its marks, so its centre is a mean and needn't be a level. Weight in a distant band can pull a mark far out, and the centre too.", "The U lowers the filled states of the shell that it acts on and raises the empty ones, so these figures depend on its size.", "Densities of states are of both spins, and are converged to about 5%, except beside narrow peaks and in dips. Those at the Fermi level are averaged over about 0.1 eV, so beside a steep edge they take in its tail.", "The rest of the states lies in shells that aren't named, such as most elements' outer s, or in no orbital, as between the atoms. Most metals' empty p shells aren't projected on, so their neighbours' counts and shares take in part of that weight.", "These states are calculated without spin–orbit coupling, which would split Br 4p and Pb 6p.", "The remaining notes are on the crystal's structure and ground state.", "r²SCAN+U+rVV10 can choose the wrong magnetic order, or give one to a crystal that really has none."], "caution": "The crystal's structure or ground state is in some doubt; see the notes after the results.", "values": {"filled_shells": {"Pb 6s": {"electrons_per_atom": 1.9, "centre_eV": -6.63, "lower_mark_eV": -8.3, "upper_mark_eV": -0.7}, "Pb 6p": {"electrons_per_atom": 1.4, "centre_eV": null, "lower_mark_eV": null, "upper_mark_eV": -1.7}, "Mn 3d": {"electrons_per_atom": 5.2, "centre_eV": -3.61, "lower_mark_eV": -4.2, "upper_mark_eV": -1.4}, "Br 4p": {"electrons_per_atom": 5.5, "centre_eV": -1.76, "lower_mark_eV": -3.5, "upper_mark_eV": -0.6}}, "states_at_the_fermi_level_per_eV_per_atom": 0.3, "mean_states_per_eV_per_atom_in_ranges_from_the_fermi_level": {"−1.5 to 0 eV": 1.16, "−0.3 to 0 eV": 0.52, "0 to 0.3 eV": 0.24, "0 to 1.5 eV": 0.056}, "shares_at_the_fermi_level_percent": {"Br 4p": 77, "Pb 6s": 14, "Mn 3d": 6, "Pb 6p": 1, "the rest": 1}, "states_at_the_fermi_level_per_eV_per_atom_of_its_element": {"Pb 6s": 0.26, "Pb 6p": 0.017, "Mn 3d": 0.24, "Br 4p": 0.35}}, "structure": {"cell": {"a": 6.479, "b": 8.562, "c": 6.829, "beta": 91.44}, "sites": [["Na", "1a", 0, 0, 0], ["Pb", "2l", 0.5, 0.2544, 0.5], ["Mn", "1b", 0, 0.5, 0], ["Br", "2m", 0.2537, 0, 0.6573], ["Br", "2n", 0.2284, 0.5, 0.6786], ["Br", "4o", 0.2323, 0.2749, 0.1442]], "relaxed_in": "r²SCAN+U+rVV10 (U = 1.7 eV on Mn)", "starting_structure": "a calculated one from the Alexandria database"}, "ground_state": {"method": "r²SCAN+U+rVV10", "program": "our DFT code", "energy_above_hull_meV_per_atom": 76, "magnetic_order": "ferromagnetic", "kind_of_order_is_decided_in_this_method": false}, "notes_on_the_results": {"notes": ["Part of Pb 6p lies far down, among the s bands, which pull its lower mark down to −14.1 eV, and can pull its centre too, which comes out at −4.25 eV, so neither is given as a value.", "Within 1.5 eV of the Fermi level the density of states, per eV and atom and averaged over about 0.1 eV, is highest (1.86) at −0.85 eV. It stays above half of that from −2.83 to −0.63 eV, which reaches beyond those 1.5 eV. Within 1.5 eV of the Fermi level it is lowest (0.000) at the upper end of that range.", "The remaining notes are on the crystal's structure and ground state.", "The magnetic order is undecided, since the lowest states are too close to rank with confidence.", "The electrons with a U may settle in several states, and this is the lowest that a search found in this cell.", "The ground state's Fermi level lies about 0.5 eV below a gap of about 2.9 eV, with 1 hole between them for every 12 atoms.", "The crystal comes out as a metal with its U, which suits insulators: a U favours moments, and an order of charges or orbitals that would open a gap can be missed."]}, "run_times": {"this_property": ["Our DFT code, r²SCAN+U+rVV10 single point with density of states (12 atoms, 120 k-points, 800-point k-mesh for the density of states, spin-polarised): 2.4 min on 16 vCPUs (Intel Xeon)."]}}